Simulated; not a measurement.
{"formula": "HfZrTiNi2Pd2As4", "space_group": "Pm", "property": "plasma frequency and Fermi velocity", "method": {"name": "r²SCAN", "program": "The DFT code and BoltzTraP2 26.3.1", "known_error": "In our tests on 28 metals, its plasma frequencies missed the measured ones by 13% in the median and were mostly too high, most of all in the magnets Fe and FeSn, at 1.7 and 2.6 times the measured."}, "notes": ["BoltzTraP2 interpolated the bands from 819 irreducible k-points. The sums over the Fermi surface are at 300 K, without spin–orbit coupling. The plasma frequency is Drude's, unscreened. All electrons are taken to have one mean free path λ, which isn't calculated. Correlations that make electrons heavier are left out."], "caution": "Some of these results are doubtful; see the notes after them.", "values": {"plasma_frequency_eV": 0.98, "rms_fermi_velocity_1e5_m_per_s": 1.98, "resistivity_times_mean_free_path_1e-16_ohm_m2": 112, "lowest_plasma_frequency_eV": 0.76, "highest_plasma_frequency_eV": 1.08, "resistivity_times_mean_free_path_along_best_axis_1e-16_ohm_m2": 92.6, "resistivity_times_mean_free_path_along_worst_axis_1e-16_ohm_m2": 179}, "structure": {"cell": {"a": 6.522, "b": 3.825, "c": 7.334, "beta": 91.05}, "sites": [["Hf", "1a", 0, 0, 0], ["Zr", "1b", 0.445, 0.5, 0.5144], ["Ti", "1b", 0.9316, 0.5, 0.3833], ["Ni", "1a", 0.0906, 0, 0.6354], ["Ni", "1b", 0.8506, 0.5, 0.7449], ["Pd", "1a", 0.6276, 0, 0.2533], ["Pd", "1b", 0.3229, 0.5, 0.1283], ["As", "1a", 0.2045, 0, 0.3331], ["As", "1a", 0.7288, 0, 0.5928], ["As", "1b", 0.2201, 0.5, 0.8029], ["As", "1b", 0.7196, 0.5, 0.0515]], "relaxed_in": "r²SCAN", "starting_structure": "a calculated one from the Open Quantum Materials Database"}, "ground_state": {"method": "r²SCAN", "program": "dft", "energy_above_hull_meV_per_atom": 16, "magnetic_order": "none"}, "notes_on_the_results": {"notes": ["The plasma frequency is 1.08 eV at 11° from [10−1], 1.05 along b and 0.76 at 5° from [101], with a root mean square of 0.98. On their own k-mesh, these sums have 0.16 states per eV and atom at the Fermi level.", "The resistivity times λ is 92.6 × 10⁻¹⁶ Ω m² at 13° from [10−1], 96.9 along b and 179 at 7° from [101], with a harmonic mean of 112.", "In this method it has few carriers, whose number rests on a slight overlap of the bands, so these figures are only rough."]}, "run_times": {"this_property": ["r²SCAN single point with band energies, 5 runs (11 atoms, 240 k-points): from 22 s (bands at 310 k-points) to 55 s (bands at 320 k-points) on 16 vCPUs, summing to 2.8 min.", "BoltzTraP2, band interpolation and Boltzmann transport, 3 runs (11 atoms, 3 bands): from 2 s (120 irreducible k-points) to 4 s (819 irreducible k-points) on 4 vCPUs (AMD EPYC), summing to 8 s.", "Together these used 46 vCPU-minutes."]}}